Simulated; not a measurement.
{"formula": "AlN", "crystal": "AlN", "space_group": "P6_3mc", "property": "how much a point defect lowers the lattice thermal conductivity", "of": {"defect": "Ge on Al's site", "site": "2b (0.3333, 0.6667, 0.0017)", "charge": -1, "unpaired_electrons": 0, "guest's_distance_from_that_site_in_r²SCAN_Å": 0.08, "masses_amu": {"Ge": 72.6, "Al": 27.0}, "1e20_per_cm3_as_percent_of_the_atoms": 0.1}, "series": ["Defects on Al's site in AlN, at a charge of −1, as scatterers of heat", "Ge on Al's site in AlN, at each charge, as a scatterer of heat", "Ge on Al's site in different crystals, at a charge of −1, as a scatterer of heat"], "method": {"programs": "VASP 6.6.1 for the forces, phono3py 4.13 for three-phonon scattering and the Boltzmann equation, FourPhonon 1.3 for four-phonon scattering, and our own scripts for the sum over the three lowest branches, isotope scattering (by Tamura's formula), relaxations, force constants and T-matrix", "steps": ["The defect's spin and starting structure were taken from a separate search of ours in VASP, among several structures.", "It was relaxed in r²SCAN in supercells of 72 and 192 sites, and from r²SCAN's structure in HSE06 and in PBEsol in 72, each at that method's own lattice constants, in a uniform background charge. Since one k-point can distort a defect in the small supercell, r²SCAN relaxed it there with 3 symmetric ones, and the force that one alone then leaves was taken out of the other two methods' relaxations. Its distances and stretching constants are given for the large supercell in r²SCAN, and for the small one in the other two.", "In each of those, force constants were calculated for the guest and its first neighbours, and for any far-moved or spin-bearing atoms and their neighbours, by moves of ±0.02 Å, with symmetry used for equivalent atoms. In r²SCAN's small supercell that was done for the nearest 19 atoms, out to about the second neighbours, and every method takes the outer ones' part from there. HSE06 and PBEsol take the change from the small supercell to the large one from r²SCAN. Further out, to about 9 Å, the change in the force constants comes from the defect's strain and the pure crystal's third-order constants.", "Each phonon's rate of scattering is the T-matrix's, which holds to all orders for one defect in an endless crystal (after Mingo and others, 2010). It's averaged over the defect's orientations, multiplied by the concentration, and added to the phonon's other rates. A rate that is given for a frequency is a weighted mean over the phonons within about 12% of it, each scaled to it as the fourth power (or within about 20% and as the square, for the pure crystal's). So near a sharp resonance it can be far from the rate at that very frequency. Mass and bonds interfere, so their separate parts don't add up to the whole. A resonance here is a frequency at which one scattering channel's phase shift rises through an odd multiple of π/2, where that channel scatters as strongly as it can. It may be sharp or very broad, and is counted only if the shift goes on by at least 0.1π before it falls back. The shifts are found with the crystal's spectrum smoothed over about 0.2% of its highest frequency, so a resonance that needs a sharper feature of that spectrum, such as a flat band's edge, isn't counted. In 200 tests on coarser grids of frequencies and wavevectors, 96% gave the same result within 3%. In the others the lowest resonance moved by up to 60%, or was found on only one grid.", "The pure crystal was relaxed in each method, at 0 K and with no thermal expansion. HSE06's was relaxed in r²SCAN with the hybrid's change in the forces and stress added, as found in a supercell of 72 atoms.", "Its harmonic force constants come from moving each atom by ±0.02 Å, in r²SCAN in a supercell of 192 atoms. HSE06's and PBEsol's are those, plus the method's own difference from r²SCAN in 72 atoms. Each supercell has one k-point, away from Γ, and a cutoff of 420 eV. The dipoles' long-range part has VASP's Born charges in PBEsol, and the electronic permittivity in r²SCAN from our DFT code. It's multiplied by 1.01 in HSE06 and 0.92 in PBEsol, as fitted to their distant force constants.", "Its third- and fourth-order constants were fitted to the forces in small, randomly shaken supercells, in r²SCAN and in PBEsol. HSE06 has no fit of its own. It takes r²SCAN's, with the third order multiplied by 0.99, the ratio of the two methods' cubic forces in one shaken supercell.", "The conductivity is the lattice's alone, with three-phonon, four-phonon and natural isotope scattering, and is a mean over directions unless one is named. Relaxation times were summed over a mesh of 10,625 wavevectors, except in the three lowest branches, which our own script summed over 6,000 distinct ones that crowd towards Γ. There the three- and four-phonon rates are interpolated, with the three-phonon ones near Γ calculated on meshes two and four times as fine. For longer waves than were calculated, both are taken to fall as the square of the frequency. What the full solution of the Boltzmann equation adds to the relaxation times' result was taken from a mesh of 2,025 wavevectors, and the tunnelling between branches was added."], "known_error": "This method missed our pass mark against measurements at 300 K. For 11 impurities that give few free carriers, r²SCAN's added thermal resistivity is typically off by a factor of 1.6, either way, where the mark was 1.5. The worst three are off by 2.5 to 3, and the conductivity itself typically by 22%. Of 21 pairs of their samples that differ clearly, 15 are in the right order. A twelfth impurity gave no result. It's much worse for dopants that give free carriers. For five in Si, 3C-SiC and GaN, the measured added resistivity is typically four times r²SCAN's, and can be far more, probably because the carriers' own scattering is left out. So these values aren't those of a crystal with that many free carriers. The change in the force constants is cut off beyond the nearest atoms, in every method alike. Against r²SCAN's own forces for a frozen sound wave, on ten dopants, that put the bonds' part of the scattering off by about 10% in the middle of the acoustic band, and by a typical factor of 1.5 (2.7 at worst) at the lowest frequencies tested, either way. Against published calculations of 12 defects, r²SCAN's added resistivity is within 40% for nine. For three shallow dopants it's about two to four times smaller than theirs, which we haven't explained."}, "results": {"r²SCAN": {"mean_conductivity_at_300_K_without_free_carriers_W_per_m_K": {"pure": 339, "1e17 per cm³": 336, "1e18 per cm³": 317, "1e19 per cm³": 240, "1e20 per cm³": 100, "1e21 per cm³": 27.1}, "defects_per_cm3_that_lower_it_by": {"a tenth": 1.8e+18, "half": 3.2e+19}, "with_1e20_defects_per_cm3": {"fall_at_300_K_percent": 70, "added_thermal_resistivity_at_300_K_m_K_per_kW": 7.0, "conductivity_at_300_K_with_part_of_the_scattering_W_per_m_K": {"the change of mass alone": 182, "the change of the bonds alone": 122}, "other_conductivities_W_per_m_K": {"across c, at 300 K": {"pure": 347, "with_defects": 100}, "along c, at 300 K": {"pure": 324, "with_defects": 100}, "at 200 K": {"pure": 724, "with_defects": 127}, "at 400 K": {"pure": 219, "with_defects": 84.4}, "at 600 K": {"pure": 129, "with_defects": 64.6}, "with boundaries that limit free paths to 20 nm, at 300 K": {"pure": 36.8, "with_defects": 26.4}, "with boundaries that limit free paths to 100 nm, at 300 K": {"pure": 103, "with_defects": 49.8}, "with boundaries that limit free paths to 1000 nm, at 300 K": {"pure": 227, "with_defects": 70.5}}, "below_which_half_of_the_heat_is_carried_by_relaxation_times_at_300_K": {"frequency_THz": {"pure": 5.4}, "free_path_nm": {"pure": 280}}, "mean_scattering_rates_of_phonons_at_300_K_per_ns": {"2 THz": {"by_the_defects": 14, "by_their_mass_alone": 0.38, "by_their_bonds_alone": 5.8, "in_the_pure_crystal": 3.2}, "3 THz": {"by_the_defects": 510, "by_their_mass_alone": 2.5, "by_their_bonds_alone": 110, "in_the_pure_crystal": 7.0}, "4 THz": {"by_the_defects": 76, "by_their_mass_alone": 13, "by_their_bonds_alone": 350, "in_the_pure_crystal": 13}, "6 THz": {"by_the_defects": 150, "by_their_mass_alone": 160, "by_their_bonds_alone": 84, "in_the_pure_crystal": 32}, "8 THz": {"by_the_defects": 130, "by_their_mass_alone": 60, "by_their_bonds_alone": 110, "in_the_pure_crystal": 63}, "12 THz": {"by_the_defects": 150, "by_their_mass_alone": 55, "by_their_bonds_alone": 120, "in_the_pure_crystal": 150}}}, "lowest_resonance": {"frequency_THz": 2.8}, "the_guest's_neighbours": [{"to": "3 N", "distance_Å": 2.03, "stretching_constant_eV_per_Å2": 6.8}, {"to": "1 N", "distance_Å": 2.7, "stretching_constant_eV_per_Å2": 0.9}], "Al's_neighbours_in_the_pure_crystal": [{"to": "3 N", "distance_Å": 1.89, "stretching_constant_eV_per_Å2": 9.0}, {"to": "1 N", "distance_Å": 1.9, "stretching_constant_eV_per_Å2": 8.2}], "principal_stiffnesses_against_moving_that_atom_alone_eV_per_Å2": {"Ge": [11.9, 11.9, 16.6], "Al in the pure crystal": [20.8, 23.0, 23.0]}}, "HSE06": {"mean_conductivity_at_300_K_without_free_carriers_W_per_m_K": {"pure": 334, "1e17 per cm³": 331, "1e18 per cm³": 312, "1e19 per cm³": 238, "1e20 per cm³": 99.6, "1e21 per cm³": 26.6}, "defects_per_cm3_that_lower_it_by": {"a tenth": 1.8e+18, "half": 3.2e+19}, "with_1e20_defects_per_cm3": {"fall_at_300_K_percent": 70, "added_thermal_resistivity_at_300_K_m_K_per_kW": 7.0, "conductivity_at_300_K_with_part_of_the_scattering_W_per_m_K": {"the change of mass alone": 181, "the change of the bonds alone": 121}, "other_conductivities_W_per_m_K": {"across c, at 300 K": {"pure": 342, "with_defects": 99.5}, "along c, at 300 K": {"pure": 320, "with_defects": 99.9}, "at 200 K": {"pure": 712, "with_defects": 125}, "at 400 K": {"pure": 216, "with_defects": 84.0}, "at 600 K": {"pure": 127, "with_defects": 64.2}, "with boundaries that limit free paths to 20 nm, at 300 K": {"pure": 36.8, "with_defects": 26.4}, "with boundaries that limit free paths to 100 nm, at 300 K": {"pure": 102, "with_defects": 50.0}, "with boundaries that limit free paths to 1000 nm, at 300 K": {"pure": 224, "with_defects": 70.7}}, "below_which_half_of_the_heat_is_carried_by_relaxation_times_at_300_K": {"frequency_THz": {"pure": 5.3}, "free_path_nm": {"pure": 280}}, "mean_scattering_rates_of_phonons_at_300_K_per_ns": {"2 THz": {"by_the_defects": 19, "by_their_mass_alone": 0.39, "by_their_bonds_alone": 7.1, "in_the_pure_crystal": 3.3}, "3 THz": {"by_the_defects": 390, "by_their_mass_alone": 2.6, "by_their_bonds_alone": 160, "in_the_pure_crystal": 7.1}, "4 THz": {"by_the_defects": 71, "by_their_mass_alone": 13, "by_their_bonds_alone": 290, "in_the_pure_crystal": 14}, "6 THz": {"by_the_defects": 140, "by_their_mass_alone": 160, "by_their_bonds_alone": 79, "in_the_pure_crystal": 32}, "8 THz": {"by_the_defects": 130, "by_their_mass_alone": 59, "by_their_bonds_alone": 110, "in_the_pure_crystal": 65}, "12 THz": {"by_the_defects": 150, "by_their_mass_alone": 55, "by_their_bonds_alone": 120, "in_the_pure_crystal": 150}}}, "lowest_resonance": {"frequency_THz": 2.7}, "the_guest's_neighbours": [{"to": "3 N", "distance_Å": 2.01, "stretching_constant_eV_per_Å2": 7.5}, {"to": "1 N", "distance_Å": 2.71, "stretching_constant_eV_per_Å2": 0.8}], "Al's_neighbours_in_the_pure_crystal": [{"to": "3 N", "distance_Å": 1.89, "stretching_constant_eV_per_Å2": 8.8}, {"to": "1 N", "distance_Å": 1.9, "stretching_constant_eV_per_Å2": 7.9}], "principal_stiffnesses_against_moving_that_atom_alone_eV_per_Å2": {"Ge": [12.3, 12.3, 17.0], "Al in the pure crystal": [20.6, 22.8, 22.8]}}, "PBEsol": {"mean_conductivity_at_300_K_without_free_carriers_W_per_m_K": {"pure": 308, "1e17 per cm³": 305, "1e18 per cm³": 288, "1e19 per cm³": 219, "1e20 per cm³": 91.3, "1e21 per cm³": 24.1}, "defects_per_cm3_that_lower_it_by": {"a tenth": 1.8e+18, "half": 3.2e+19}, "with_1e20_defects_per_cm3": {"fall_at_300_K_percent": 70, "added_thermal_resistivity_at_300_K_m_K_per_kW": 7.7, "conductivity_at_300_K_with_part_of_the_scattering_W_per_m_K": {"the change of mass alone": 167, "the change of the bonds alone": 108}, "other_conductivities_W_per_m_K": {"across c, at 300 K": {"pure": 314, "with_defects": 90.5}, "along c, at 300 K": {"pure": 297, "with_defects": 92.9}, "at 200 K": {"pure": 644, "with_defects": 112}, "at 400 K": {"pure": 201, "with_defects": 77.4}, "at 600 K": {"pure": 118, "with_defects": 59.4}, "with boundaries that limit free paths to 20 nm, at 300 K": {"pure": 35.5, "with_defects": 25.6}, "with boundaries that limit free paths to 100 nm, at 300 K": {"pure": 97.6, "with_defects": 47.8}, "with boundaries that limit free paths to 1000 nm, at 300 K": {"pure": 211, "with_defects": 66.8}}, "below_which_half_of_the_heat_is_carried_by_relaxation_times_at_300_K": {"frequency_THz": {"pure": 5.2}, "free_path_nm": {"pure": 260}}, "mean_scattering_rates_of_phonons_at_300_K_per_ns": {"2 THz": {"by_the_defects": 32, "by_their_mass_alone": 0.46, "by_their_bonds_alone": 9.7, "in_the_pure_crystal": 3.7}, "3 THz": {"by_the_defects": 210, "by_their_mass_alone": 3.2, "by_their_bonds_alone": 270, "in_the_pure_crystal": 7.8}, "4 THz": {"by_the_defects": 68, "by_their_mass_alone": 17, "by_their_bonds_alone": 200, "in_the_pure_crystal": 15}, "6 THz": {"by_the_defects": 140, "by_their_mass_alone": 150, "by_their_bonds_alone": 85, "in_the_pure_crystal": 36}, "8 THz": {"by_the_defects": 130, "by_their_mass_alone": 59, "by_their_bonds_alone": 110, "in_the_pure_crystal": 70}, "12 THz": {"by_the_defects": 150, "by_their_mass_alone": 50, "by_their_bonds_alone": 120, "in_the_pure_crystal": 180}}}, "lowest_resonance": {"frequency_THz": 2.6}, "the_guest's_neighbours": [{"to": "3 N", "distance_Å": 2.03, "stretching_constant_eV_per_Å2": 6.7}, {"to": "1 N", "distance_Å": 2.68, "stretching_constant_eV_per_Å2": 0.7}], "Al's_neighbours_in_the_pure_crystal": [{"to": "3 N", "distance_Å": 1.89, "stretching_constant_eV_per_Å2": 8.8}, {"to": "1 N", "distance_Å": 1.9, "stretching_constant_eV_per_Å2": 7.9}], "principal_stiffnesses_against_moving_that_atom_alone_eV_per_Å2": {"Ge": [11.2, 11.2, 14.8], "Al in the pure crystal": [19.6, 21.8, 21.8]}}}, "agreement": "At 300 K, 1e20 of these defects per cm³ lower the mean conductivity by 70% in r²SCAN, 70% in HSE06 and 70% in PBEsol. So the methods agree closely on the added resistivity, whose largest value is 1.10 times the smallest. Beside that of the Al that it replaces, the guest's mean stiffness is 39% lower in r²SCAN, 37% lower in HSE06 and 41% lower in PBEsol. In every method the change of the bonds alone scatters more than that of mass. The lowest resonance is at 2.8 THz in r²SCAN, 2.7 THz in HSE06 and 2.6 THz in PBEsol.", "structure": {"host": {"cell_in_Å": {"r²SCAN": {"a": 3.105, "c": 4.976}, "HSE06": {"a": 3.104, "c": 4.975}, "PBEsol": {"a": 3.113, "c": 4.982}}, "sites_in_r²SCAN": [["Al", "2b", 0.3333, 0.6667, 0.0017], ["N", "2b", 0.3333, 0.6667, 0.3833]], "starting_structure": "a measured one from the Crystallography Open Database"}, "the_guest's_place_in_r²SCAN_as_fractions_of_the_cell": [0.333, 0.666, 0.017], "nearby_atoms_in_r²SCAN_in_Å_from_the_guest_with_x_along_a_and_y_in_the_plane_of_a_and_b": [["Ge", 0.0, 0.0, 0.0], ["N", 1.62, -0.93, -0.79], ["N", 0.0, 1.87, -0.79], ["N", -1.62, -0.93, -0.79], ["N", 0.0, 0.0, 2.7], ["Al", -1.54, 2.68, -0.09], ["Al", 1.55, -2.68, -0.09], ["Al", 3.1, -0.01, -0.09], ["Al", 1.54, 2.68, -0.09], ["Al", -3.09, -0.01, -0.09], ["Al", -1.55, -2.68, -0.09], ["Al", 1.57, -0.9, 2.54], ["Al", 0.0, 1.81, 2.54], ["Al", -1.57, -0.9, 2.54], ["Al", 1.56, -0.9, -2.65], ["Al", 0.0, 1.8, -2.65], ["Al", -1.56, -0.9, -2.65], ["N", 0.0, 0.0, -3.22]]}, "notes": {"on all the methods": ["These values are for this defect alone, spread at random, with no clusters or precipitates. The higher concentrations may be far more than the crystal can dissolve.", "A charged defect comes with free carriers or with other defects that balance its charge, and their own scattering is left out, as is any heat that carriers conduct. For a shallow dopant, the free carriers can scatter more than the dopant does.", "The charge's pull on the ions is included only within the supercell. In 16 tests in r²SCAN, carrying it on to 11 Å by Coulomb's law typically raised the added resistivity by about 10% (from −4 to +21%), so it's probably a little low here, unless other charges screen that pull. The rates at the lowest frequencies typically rose by half, and at most nearly threefold, while some others fell. In 56 more tests it moved the lowest resonance by over 10% in about a tenth, and at most by a factor of two.", "Spin–orbit coupling is left out.", "In r²SCAN, the added resistivity at 1e20 per cm³ changes by 2.1% without the finest mesh of wavevectors, by relaxation times, and by 1.2% if the second neighbours' own force constants come from the strain alone.", "The pure crystal's own force constants and scattering rates were calculated once beforehand, in 203 core-hours, which the runs below leave out.", "VASP prints its BRMIX warning once in a charged cell's first, rough run, since that starts from neutral atoms' density. That one is harmless."]}, "run_times": ["r²SCAN relaxation in VASP, 2 runs (72 to 192 atoms): 648 to 1,257 s each on 32 vCPUs (AMD EPYC).", "r²SCAN relaxation in VASP (72 atoms): 78 s on 16 vCPUs (AMD EPYC).", "r²SCAN force constants in VASP (72 atoms): 1,785 s on 16 vCPUs (Intel Xeon).", "the change in the force constants, and the supercell's stability, 4 runs: 2 to 3 s each on 4 vCPUs (AMD EPYC).", "r²SCAN force constants in VASP, 3 runs (192 atoms): 860 to 3,708 s each on 32 vCPUs (AMD EPYC, Intel Xeon).", "the T-matrix, and the Boltzmann equation in phono3py, 3 runs: 238 to 274 s each on 16 vCPUs (AMD EPYC).", "the scattering's phase shifts, for any resonances, 3 runs: 48 to 86 s each on 16 vCPUs (AMD EPYC).", "HSE06 relaxation in VASP (72 atoms): 544 s on 16 vCPUs (AMD EPYC).", "HSE06 force constants in VASP (72 atoms): 3,056 s on 16 vCPUs (AMD EPYC).", "PBEsol relaxation in VASP (72 atoms): 85 s on 16 vCPUs (AMD EPYC).", "PBEsol force constants in VASP (72 atoms): 576 s on 16 vCPUs (AMD EPYC)."]}